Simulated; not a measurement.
{"material": "Fm-3m ZrC(100) on I4/mmm MoSi₂(001)", "family": "joints between two conductors", "design": {"substrate": "MoSi2", "film": "ZrC", "fit": 1}, "method": "One abrupt interface between two stoichiometric slabs in vacuum, at 0 K, with the film strained to the substrate. Indices are on the axes of each space group's standard setting. Each crystal was relaxed beforehand in r²SCAN+rVV10 in VASP. The learned potential PET-MAD ranked its faces and endings, and with D3 chose the arrangement, and but for magnetic metals and some other magnets set the film's thinning and inner displacements and each slab's far face, which DFT holds as they are. r²SCAN+rVV10 in our DFT code (PAW, 480 eV, dipole correction) relaxed up to 6 Å on each side of the interface, and the same atoms of each slab alone, for up to three pairs of endings. The values are those of the pair with the highest work of separation less the cost of its two cuts, which is the potential's less what the bare slabs gain in DFT.", "check_against_measurements": {"summary": "The works were compared with published values for 30 pairs. The 6 pairs of solid elements, whose values rest on estimated surface energies, were 0.27 J/m² off (root mean square), but the 24 of a metal on a carbide, nitride or boride, mostly measured as liquid drops and then raised by 28% (the median by which the solid metals' calculated surface energies exceed their liquids' measured surface tensions), were 1.3 J/m² too high on average, and their differences hardly beat predicting none (1.15 against 1.26 J/m²). The work functions of 41 faces, nearly all of elements, were 0.31 eV off, and 0.11 eV too low on average. Works between other compounds, and the distance, are unchecked. About a fifth of the library was added after this comparison: most of its magnets, ordered alloys and semimetals, every crystal of over 24 atoms, and those with Pr, Nd or a noble gas.", "properties": {"work of separation": {"bar": "missed, with an error in a change of 1.18 J/m², against a bar of 0.45 and 1.44 for predicting no change", "least_change_taken_as_resolved": "1.45 J/m²"}, "contact potential": {"bar": "missed, with an error in a change of 0.41 eV, against a bar of 0.30 and 0.82 for predicting no change", "least_change_taken_as_resolved": "0.45 eV"}}}, "warnings": ["Nothing tests how far the two crystals would react in time, or whether this interface could be grown. Other faces, endings or oxygen contents can give very different values."], "substrate": {"formula": "MoSi2", "space_group": "I4/mmm", "lattice_lengths_A": [3.198, 3.198, 7.817], "face": "(001)", "cells_in_the_ending": 1, "outer_planes_before_relaxing": "Si, Mo at 1.3 Å, Si at 2.6 Å", "on_the_relaxed_bare_face": "each element's outermost atom lies at a depth of 0.0 Å for Si and 1.2 Å for Mo", "bare_work_function_eV": 4.57}, "film": {"formula": "ZrC", "space_group": "Fm-3m", "lattice_lengths_A": [4.705, 4.705, 4.705], "face": "(100)", "cells_in_the_ending": 1, "outer_planes_before_relaxing": "ZrC, ZrC at 2.4 Å", "on_the_relaxed_bare_face": "each element's outermost atom lies at a depth of 0.0 Å for C and 0.0 Å for Zr", "note": "The lattice lengths are the unstrained crystal's, and the bare levels the strained film's.", "bare_work_function_eV": 3.85}, "fit": "1 cell of ZrC(100) on 1 of MoSi₂(001), with [01-1] along [100], in 10.2 Å² and 19 atoms; the film is strained by −3.9% and −3.9% in the plane and +1.4% along its normal", "values": {"work_of_separation_J_per_m2": 3.95, "shortest_distance_across_A": 1.9, "contact_potential_eV": -0.72}, "standard_errors": {}, "definitions": {"work_of_separation_J_per_m2": "The energy to part the interface into two relaxed slabs, with the film still strained.", "shortest_distance_across_A": "The shortest distance between an atom of the substrate and one of the film.", "contact_potential_eV": "The film's work function less the substrate's, on the bare faces that join."}, "search": ["the learned potential PET-MAD, with D3's dispersion, relaxed 32 placings, and has a work of separation of 4.32 J/m² for this one", "MoSi₂ ends, before relaxing and in one cell of its face, in Si, Mo at 1.3 Å, Si at 2.6 Å", "ZrC ends, before relaxing and in one cell of its face, in ZrC, ZrC at 2.4 Å"], "other_endings": [], "bonding": "shortest distance across 1.90 Å (C–Si, the film's atom first); contacts within 1.17 times their covalent radii and 0.7 Å of both atoms' shortest: C–Si 9.8 per nm² at 1.90 Å, Zr–Mo 9.8 per nm² at 3.30 Å", "structure": {"cell_A": [[3.198, 0.0, 0.0], [0.0, 3.198, 0.0], [0.0, 0.0, 35.84]], "symbols": "Si Mo Si Si Mo Si Si Mo Si Zr C Zr C Zr C Zr C Zr C", "substrate_atoms": 9, "positions_from_the_learned_potential_A": [[1.6, 1.6, 7.11], [3.2, 3.2, 8.35], [1.6, 1.6, 9.6], [3.2, 0.0, 10.91], [1.6, 1.6, 12.18], [3.2, 0.0, 13.48], [1.6, 1.6, 14.77], [3.2, 0.0, 16.02], [1.6, 1.6, 17.33], [3.2, 0.0, 28.64], [1.6, 1.6, 28.73], [1.6, 1.6, 26.3], [3.2, 0.0, 26.35], [0.0, 0.0, 23.95], [1.6, 1.6, 23.95], [1.6, 1.6, 21.6], [3.2, 0.0, 21.54], [3.2, 0.01, 19.27], [1.6, 1.6, 19.21]], "relaxed_positions_A": [[1.6, 1.6, 7.11], [3.2, 3.2, 8.35], [1.6, 1.6, 9.6], [3.2, 0.0, 10.91], [1.6, 1.6, 12.18], [3.2, 0.0, 13.49], [1.6, 1.6, 14.8], [3.2, 0.0, 16.08], [1.6, 1.6, 17.37], [3.2, 0.0, 28.78], [1.6, 1.6, 28.87], [1.6, 1.6, 26.44], [3.2, 0.0, 26.49], [0.0, 0.0, 24.09], [1.6, 1.6, 24.09], [1.6, 1.6, 21.73], [3.2, 0.0, 21.65], [3.2, 0.0, 19.38], [1.6, 1.6, 19.27]], "largest_force_eV_per_A": 0.028}, "run_times": ["structure search with the learned potential PET-MAD and D3 (19 atoms): 88 s on 16 vCPUs (AMD EPYC).", "r²SCAN+rVV10 relaxation of a slab in our DFT code, 3 runs (9 to 19 atoms): 28 to 39 s each on 16 vCPUs (Intel Xeon).", "r²SCAN+rVV10 single point of a slab in our DFT code, 3 runs (9 to 19 atoms): 16 to 30 s each on 16 vCPUs (Intel Xeon)."]}